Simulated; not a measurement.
{"formula": "MgZnSe2", "space_group": "I-42d", "property": "point defect", "of": {"defect": "N on Se's site"}, "method": {"name": "r²SCAN+rVV10 supercell at one k-point, searched from several starting structures in PBEsol, corrected for its size, and set against HSE06's band edges", "program": "VASP 6.6.1, with our DFT code for the band edges and the permittivity, and pydefect 0.10.1 for the correction", "known_error": "Twenty-four acceptors' levels were 0.26 eV from measured ones on average, and mostly too deep; formation energies were 0.5 eV off for Schottky and Frenkel pairs, nearly all in halides, and a like calculation of neutral oxygen vacancies was 0.8 eV off."}, "notes": ["Charges from +3 to −1 were calculated, in a supercell of 48 atoms whose images lie 10.8 Å apart. There, at one mean-value k-point, away from Γ, VASP relaxed 13 defect structures with PBEsol, and then, with r²SCAN+rVV10, the best at each charge that the defect held. A relaxation stops, often at its first step in the second functional, once it is predicted to gain under 4 meV more in the first or 8 meV in the second, and that gain is counted. One that runs out of steps may have up to 50 meV left. The size correction (after Kumagai and Oba) uses a static permittivity of 7.8 to 7.9 by axis.", "Only the nearest neighbours are listed, so longer bonds may be left out.", "The remaining notes are on the crystal's structure and ground state.", "The gap in r²SCAN+rVV10 is typically 20 to 30% too narrow, by our tests."], "caution": "Some of these results are doubtful; see the notes after them.", "values": {"stable_charges": null, "transition_levels": null, "formation_energy_with_fermi_level_at_valence_band_top_eV": null, "formation_energy_with_fermi_level_in_mid_gap_eV": null}, "structure": {"cell": {"a": 5.8, "c": 11.514}, "sites": [["Mg", "4a", 0, 0, 0], ["Zn", "4b", 0, 0, 0.5], ["Se", "8d", 0.2657, 0.25, 0.125]], "relaxed_in": "r²SCAN+rVV10", "starting_structure": "a calculated one from the Alexandria database"}, "ground_state": {"method": "r²SCAN+rVV10", "program": "our DFT code", "energy_above_hull_meV_per_atom": 25, "magnetic_order": "none"}, "notes_on_the_results": {"notes": ["The band edges are HSE06's, by our DFT code, 3.1 eV apart. Aligned by the mean electrostatic potential, HSE06's valence-band top lies 0.34 eV below r²SCAN+rVV10's, and its conduction-band bottom 0.15 eV above r²SCAN+rVV10's, whose gap is 2.58 eV with the supercell's settings. Unless it is said below, a deep level stays put while those edges move, so its depth changes by that edge's shift.", "The defect's levels aren't settled, since at a charge of +3 the whole cell rearranged. Started from the same rearrangement, the perfect supercell gains nothing that matters in PBEsol, so the rearrangement is the defect's own, and reaches too far for this cell.", "The study goes on without counting those runs of the defect, so none of the numbers below is settled. That leaves no calculated state at a charge of +3, though one there may be stable. It may lie far lower, so any formation energy below may be far too high, and any charge beyond those that were calculated is a guess. As the Fermi level rises through the gap, the defect's charge goes from 0 to −1. (0/−1) lies 0.50 eV above the valence-band top and 2.56 eV below the conduction-band bottom: its hole traps itself on a single N (one with 2 Mg and 2 Zn neighbours), though it is at the point of spreading. That comes from the closed shell's own orbital, counted from the band edge, which avoids the self-interaction that spreads such a carrier. This level moves with that edge, so HSE06's shift is no part of its depth. In our tests a carrier that spreads this far over its neighbours came out 0.2 to 0.3 eV too deep in a cell of the usual size.", "At a charge of −1, it has 2 Zn at 1.96 Å and 2 Mg at 2.03 Å, where Se had 2 Zn at 2.45 Å and 2 Mg at 2.56 Å. At a charge of 0 the defect has the trapped hole. 35% of its orbital is on one N, with 16% in all on two Se nearby. The N's 2 bonds to Zn, of 1.96 Å, lengthen by 0.01 Å, and its 2 bonds to Mg, of 2.03 Å, lengthen by between 0.08 and 0.17 Å.", "Formation energy, not settled: 1.64 eV with the Fermi level in mid-gap (2.67 eV at the valence-band top and 0.11 eV at the conduction-band bottom), under the conditions of growth that favour the defect most, with chemical potentials, counted from the elements at 0 K, of −1.03 eV for N and −1.66 eV for Se, in equilibrium with N₂ gas at 1000 K and 1 bar, elemental Zn and solid MgSe from the Materials Project. These energies put the crystal 25 meV per atom above its competing phases of other formulas, which is within the functional's error, so it is taken as level with them, which narrows the chemical potentials' range or fixes them.", "At a charge of 0 the defect can capture an electron from the conduction-band bottom, which frees 2.56 eV. Its luminescence isn't settled, since its levels aren't, so these numbers are only for information. The atoms then move, by 1.5 amu^½ Å in mass-weighted distance, and give 0.31 eV to phonons, so the emission peaks at 2.26 eV. Of that relaxation, 0.12 eV is the correction for the cell's size, mostly for the ions' polarisation beyond it. The motion and its forces are only those within the cell. By the forces that set off that motion, the phonons' mean energy is 43 meV, and so the Huang–Rhys factor is 7.1. That makes the band 0.27 eV wide at half its height in the cold, and 0.33 eV at 300 K. The two states' parabolas cross 4.2 eV up, which is the classical barrier to capture without light. Any error in HSE06's gap passes into these energies.", "At a charge of +3 at least one starting structure didn't settle, or rearranged the whole cell, and is left out.", "These further numbers aren't settled. A state at a charge of +3 isn't counted, since the whole cell rearranged. If it is counted, then by r²SCAN+rVV10's own states, at +3, +2, +1 and −1, without the trapped one, the uncounted state at a charge of +3 misses being stable by 0.23 eV.", "Another form of this crystal is 1 meV per atom lower, so this one may be unstable to a distortion that this supercell can't hold."]}, "run_times": {"this_property": ["Our DFT code, r²SCAN single point, 2 runs (8 atoms): 7 s (75 k-points) and 12 s (200 k-points) on 4 vCPUs (AMD EPYC).", "Our DFT code, r²SCAN single point with band energies, 3 runs (8 atoms): from 9 s (75 k-points, bands at 3 k-points) to 16 s (75 k-points, bands at 49 k-points) on 4 vCPUs (AMD EPYC), summing to 34 s.", "Our DFT code, HSE06 single point (8 atoms, 75 k-points): 32 s on 16 vCPUs (AMD EPYC).", "Our DFT code, r²SCAN DFPT Γ-point phonons, permittivity and Born charges with their ground state (8 atoms, 75 k-points, further k-points of its own for the field's response): 28 s on 16 vCPUs (AMD EPYC).", "pydefect, finite-size charge corrections, 23 runs: 3 to 5 s each on 4 vCPUs (AMD EPYC), summing to 83 s.", "Its runs, timed or not, include those on the perfect crystal, and any on an element, but not those behind its hull of competing phases."]}}